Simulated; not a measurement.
{"formula": "MnInGaO4", "space_group": "Imma", "property": "electric field gradients and quadrupole couplings", "method": {"name": "r²SCAN+U (U = 1.7 eV on Mn)", "program": "dft", "known_error": "In our tests on 74 crystals, none a known magnet or with a U, 83 quadrupole couplings lay typically 10% from the measured ones, but small ones can be far off, and in four salts with nearly degenerate d orbitals Fe's Mössbauer splittings were mostly 1.6 to 3 times too large."}, "notes": ["The gradients are for atoms at rest. Vzz is the tensor's principal value of largest size. A coupling is the size of eQVzz/h, for the isotope's tabulated quadrupole moment Q (Stone, IAEA, INDC(NDS)-0833, 2021). A site's number counts its element's sites in the structure's order.", "Spin–orbit coupling is left out, which can move the gradients at and beside In. In our tests it moved some heavy elements' by next to nothing, and Bi's in Bi₂Se₃ by over half.", "The gradients are those of the magnetic state, whose order, uneven filling of the orbitals or slight distortion can give a site a gradient or an asymmetry that the structure's symmetry forbids. Where it makes a site's atoms differ, the largest is given. An NQR line leaves out the hyperfine field of that order, which would split it.", "The remaining notes are on the crystal's structure and ground state.", "In our tests on oxides of divalent Mn or Ni, the gap in r²SCAN with a U was mostly too narrow, by up to 1.8 eV.", "r²SCAN+U can choose the wrong magnetic order, or give one to a crystal that really has none."], "caution": "Some of these results are doubtful; see the notes after them.", "values": {"sites": {"Mn": {"Vzz_1e21_V_per_m2": 2.78, "asymmetry": 0.45, "isotope": "55Mn", "quadrupole_coupling_size_MHz": 22.2, "highest_NQR_line_MHz": 6.42}, "In": {"Vzz_1e21_V_per_m2": -3.94, "asymmetry": 0.6, "isotope": "115In", "quadrupole_coupling_size_MHz": 73.5, "highest_NQR_line_MHz": 11.9}, "Ga": {"Vzz_1e21_V_per_m2": -1.66, "asymmetry": 0.96, "Vzz_axis": "along b", "isotope": "69Ga", "quadrupole_coupling_size_MHz": 6.87, "highest_NQR_line_MHz": 3.92}, "O1": {"Vzz_1e21_V_per_m2": 8.17, "asymmetry": 0.42, "isotope": "17O", "quadrupole_coupling_size_MHz": 5.06, "highest_NQR_line_MHz": 1.47}, "O2": {"Vzz_1e21_V_per_m2": 6.96, "asymmetry": 0.54, "isotope": "17O", "quadrupole_coupling_size_MHz": 4.31, "highest_NQR_line_MHz": 1.23}}}, "structure": {"cell": {"a": 6.041, "b": 6.292, "c": 8.705}, "sites": [["Mn", "4c", 0.25, 0.25, 0.25], ["In", "4a", 0, 0, 0], ["Ga", "4e", 0, 0.25, 0.633], ["O", "8h", 0, -0.001, 0.2484], ["O", "8i", 0.2494, 0.25, 0.9986]], "relaxed_in": "r²SCAN+U (U = 1.7 eV on Mn)", "starting_structure": "a calculated one from the Alexandria database"}, "ground_state": {"method": "r²SCAN+U", "program": "dft", "energy_above_hull_meV_per_atom": 52, "magnetic_order": "antiferromagnetic"}, "notes_on_the_results": {"notes": ["By Löwdin's projections, Ga's p orbital along the axis of Vzz holds 0.42 electrons, and the two across it 0.42 each on average. These counts move charge from anions to cations, so they compare only between sites with like neighbours, and to about 0.03 electron. In our tests an imbalance of under 0.2 electron followed the gradient poorly.", "Where the asymmetry is near 1, Vzz's sign and axis say little."]}, "run_times": {"this_property": ["r²SCAN+U single point with electric field gradients (28 atoms, 120 k-points, spin-polarised): 32 s on 16 vCPUs (AMD EPYC).", "r²SCAN+U single point (28 atoms, 120 k-points, spin-polarised): 43 s on 16 vCPUs (AMD EPYC).", "Together these used 20 vCPU-minutes."]}}